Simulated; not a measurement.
{"step": "Si–Si + H₂ → Si–H + H–Si", "site": "a vacancy of O", "place": "0.1 Å into the Si₀.₂₅Ge₀.₇₅ from interface 1, relaxed Si₀.₂₅Ge₀.₇₅(001) under SiO₂", "stack": "SiO₂ on relaxed Si₀.₂₅Ge₀.₇₅(001)", "series": ["the step Si–Si + H₂ → Si–H + H–Si, at the O vacancy of amorphous SiO₂ in a stack of SiO₂ on relaxed Si₀.₂₅Ge₀.₇₅(001), by its depth at interface 1, relaxed Si₀.₂₅Ge₀.₇₅(001) under SiO₂"], "model": "The clean cell has 212 atoms and is 11.2 × 11.2 Å in the plane. It repeats 18 Å of Si₀.₂₅Ge₀.₇₅ and 12 Å of amorphous SiO₂, with no vacuum. In the plane the Si₀.₂₅Ge₀.₇₅ has r²SCAN's lattice constant (a = 5.611 Å). The alloy is ordered, but its atoms that bond to the film's anions are all Si, and those that bear H are Ge. Its band edges are those of a 16-atom cell of another order, which in r²SCAN lay within 0.06 eV (about 10% of the gap) of the mean of six random 64-atom ones. The film is one small, fully bonded network of about 2.2 g/cm³, which stands in for the glass. The channel's atoms with one, two and three bonds to O number 5, 2 and 1 at interface 1, and 4, 3 and 2 at interface 2. The cell has the bonds of a model of SiO₂ on relaxed Si₀.₅Ge₀.₅(001). That is one of 48 networks that were annealed by switching bonds under a model of springs, with four H atoms on chosen sorts of site. The learned potential PET-MAD relaxed the lowest, and r²SCAN chose among eight for a low energy, a clean gap, a small field in the channel and a usual density. The cell was aged until 47 anneals and pushes with PET-MAD proposed nothing that r²SCAN put 0.01 eV lower. r²SCAN then relaxed its atoms and its period. A real interface has many local structures, and this is only one. The alloy's order has two planes of pure Ge and two of half Ge in turn, which a trend with depth will follow.", "method": "Plane-wave PAW DFT in our DFT code, with waves that fade out about a cutoff of 510 eV and end at 561, the one k-point (¼, ¼, ¼) and 0.01 eV of Gaussian smearing. A model of springs sketched routes for this step, with its possible partners and the sides from which they meet. A learned potential followed those, and proposed 4 routes. The meta-GGA r²SCAN took a single point at each one's top, and relaxed the ends of each, with all atoms free in a fixed lattice. It ran a climbing-image nudged elastic band of five inner images on 1 of them. The screened hybrid HSE06 then relaxed that route's ends and band again. The values in the double range-separated hybrid HISS are single points on HSE06's structures. The values in r²SCAN+rVV10 and the GGA RPBE are single points on r²SCAN's structures. The periodic images of each stage's fitted dipole are removed by this study's own model of layered dielectrics. Every functional's start, top and end were solved with a search for lower electronic states. This is one step at one site of one model, and another mechanism can be lower. The energies have no vibrations, tunnelling or temperature.", "known_errors": "Against 10 measured activation energies of H₂'s reaction with dangling bonds and of the H's loss, with zero-point terms, HSE06 was 0.35 eV off on average (16% of their size). That missed our marks, but beat predicting no change between like cases. The others' mean misses were: HISS 0.36 eV (17%), r²SCAN 0.39 eV (18%). At the Si and Ge of a channel, its barriers counted from H₂ in the gas were on average 0.33 eV too low (21%), and its energies to free an H atom 0.48 eV too high (18%). Some of the measured barriers count from H₂ dissolved in the oxide, which could move that first error by 0.1 eV (6%) either way. Those are all in Si, SiGe, SiC or SiO₂, and no other material's, passivant's or step's energy was checked. In 162 cases drawn at random, a wider search from another seed found a top over 0.1 eV lower in r²SCAN for 11, by up to 1.05 eV (65% of its barrier). In 124 cases, VASP's r²SCAN barrier on the same structures differed by 0.01 eV on average (0.9%). A site alone was relaxed once from the clean stack's structure, with no search for lower forms. ", "notes": ["In HSE06 and r²SCAN an atom over 5 Å away moves by over 0.4 Å between the ends, so the energies may include a change in the stack itself.", "In r²SCAN another route's start, with the reactants placed otherwise, lies 0.15 eV under this one's, so the barrier from there is that much higher."], "conventions": "The reaction energy is the end's less the start's. Each is this route's own local minimum, with the reactants or the products side by side, and their lowest form can lie well under it. Atoms keep their numbers in the clean stack, but for added ones and the site's own H, which follow those, and z runs across the layers. Each near atom is given in one periodic image, so a bond may cross the cell's edge. An IAO charge is an atom's charge in our DFT code's intrinsic atomic orbitals.", "bonds_in_HSE06": {"broken": ["Si104–Si141", "H213–H214"], "formed": ["Si104–H213", "Si141–H214"]}, "barrier_eV": {"HSE06": 2.18, "HISS": 2.31, "r²SCAN": 2.17, "r²SCAN+rVV10": 2.18, "RPBE": 2.13}, "reverse_barrier_eV": {"HSE06": 2.09, "HISS": 2.35, "r²SCAN": 1.99, "r²SCAN+rVV10": 1.97, "RPBE": 1.8}, "reaction_energy_eV": {"HSE06": 0.09, "HISS": -0.04, "r²SCAN": 0.17, "r²SCAN+rVV10": 0.21, "RPBE": 0.32}, "eV over the neutral site alone and H₂ in the gas": {"start": {"HSE06": 0.21, "HISS": 0.16, "r²SCAN": 0.14, "r²SCAN+rVV10": 0.04, "RPBE": 0.49}, "top": {"HSE06": 2.39, "HISS": 2.47, "r²SCAN": 2.31, "r²SCAN+rVV10": 2.22, "RPBE": 2.62}, "end": {"HSE06": 0.3, "HISS": 0.12, "r²SCAN": 0.31, "r²SCAN+rVV10": 0.25, "RPBE": 0.81}}, "agreement_of_the_functionals": {"spread_of_the_barrier": "0.18 eV, or 8% of HSE06's barrier", "all_give_the_reaction_energy_one_sign": false}, "paths": {"HSE06": {"distance_along_it_angstrom": [0.0, 1.23, 4.29, 4.66, 6.59, 8.88, 10.81], "uncorrected_energy_eV": [0.0, 0.02, 0.31, 0.3, 2.18, 0.23, 0.09], "lengths_angstrom": {"Si104–Si141": [2.43, 2.44, 2.44, 2.44, 2.85, 3.79, 3.62], "Si104–H213": [3.58, 3.59, 2.66, 2.74, 1.89, 1.47, 1.48], "Si141–H214": [4.0, 3.36, 2.78, 2.69, 1.66, 1.44, 1.45], "H213–H214": [0.74, 0.74, 0.74, 0.74, 1.05, 1.63, 2.02]}}, "r²SCAN": {"distance_along_it_angstrom": [0.0, 0.88, 3.59, 5.55, 7.44, 9.56, 11.46], "uncorrected_energy_eV": [0.0, 0.05, 0.33, 2.17, 0.36, 0.29, 0.17], "lengths_angstrom": {"Si104–Si141": [2.43, 2.44, 2.43, 2.84, 3.69, 3.75, 3.61], "Si104–H213": [3.55, 3.28, 2.76, 1.89, 1.46, 1.47, 1.48], "Si141–H214": [3.97, 3.55, 2.71, 1.67, 1.45, 1.44, 1.45], "H213–H214": [0.74, 0.74, 0.74, 1.06, 1.69, 1.7, 2.07]}}}, "hydrogen's_vibrations_in_r²SCAN": {"moving_atoms_with_all_others_held": ["H213", "H214"], "harmonic_modes_per_cm": {"start": [183, 293, 358, 396, 525, 4422], "top": ["1162i", 760, 1084, 1116, 1636, 1716], "end": [584, 701, 843, 942, 2167, 2348], "H₂ in the gas": [4437]}, "zero_point_energy_to_add_eV": {"barrier": {"H": 0.008, "D": 0.006}, "top_over_H₂_in_the_gas": {"H": 0.12, "D": 0.08}, "reverse_barrier": {"H": -0.079, "D": -0.056}, "reaction_energy": {"H": 0.087, "D": 0.062}}}, "rates": {"about": "Estimates as (kT/h) exp(−barrier/kT), with any zero-point term above, and with no entropy or tunnelling. They are for atoms that already lie as at that end, so the supply of a reactant isn't in them. A barrier under 0.15 eV has none, nor has a path with no top between its ends, or an end that is held or that lies over a dip. The isotope ratio is from the harmonic partition functions of the modes above. An error of 0.1 eV is a factor of 18 at 125 °C, and of 6 at 400 °C.", "forward at 125 °C": {"log10_per_second": {"HSE06": -14.8, "HISS": -16.4, "r²SCAN": -14.7, "r²SCAN+rVV10": -14.8, "RPBE": -14.1}, "spread_in_decades": 2.3, "rate_over_that_with_D_for_every_moving_H": 2.0}, "forward at 400 °C": {"log10_per_second": {"HSE06": -3.2, "HISS": -4.2, "r²SCAN": -3.2, "r²SCAN+rVV10": -3.2, "RPBE": -2.9}, "spread_in_decades": 1.3, "rate_over_that_with_D_for_every_moving_H": 2.0}, "reverse at 125 °C": {"log10_per_second": {"HSE06": -12.5, "HISS": -15.8, "r²SCAN": -11.3, "r²SCAN+rVV10": -11.0, "RPBE": -8.9}, "spread_in_decades": 6.9, "rate_over_that_with_D_for_every_moving_H": 2.3}, "reverse at 400 °C": {"log10_per_second": {"HSE06": -1.9, "HISS": -3.9, "r²SCAN": -1.2, "r²SCAN+rVV10": -1.0, "RPBE": 0.3}, "spread_in_decades": 4.2, "rate_over_that_with_D_for_every_moving_H": 1.8}}, "electrons_in_HSE06": {"gap of Si₀.₂₅Ge₀.₇₅, eV": 0.83, "start": {"iao_charges": {"H213": -0.01, "H214": 0.01, "Si141": 1.48, "Si104": -0.12}}, "top": {"iao_charges": {"H213": 0.06, "H214": -0.12, "Si141": 1.58, "Si104": -0.15}}, "end": {"iao_charges": {"H213": -0.09, "H214": -0.21, "Si141": 1.59, "Si104": 0.1}}}, "ends_in_HSE06": {"start": [{"atom": "H213", "bonds_angstrom": {"H214": 0.742}}, {"atom": "H214", "bonds_angstrom": {"H213": 0.742}}, {"atom": "Si141", "bonds_angstrom": {"O151": 1.628, "O212": 1.633, "O178": 1.655, "Si104": 2.428}, "bond_angles_degrees": [101.4, 103.8, 109.4, 110.4, 112.5, 118.0]}, {"atom": "Si104", "bonds_angstrom": {"Si96": 2.395, "Ge89": 2.407, "Si141": 2.428, "Si99": 2.477}, "bond_angles_degrees": [101.5, 101.6, 103.1, 108.9, 109.7, 130.9]}], "end": [{"atom": "H213", "bonds_angstrom": {"Si104": 1.481}}, {"atom": "H214", "bonds_angstrom": {"Si141": 1.45}}, {"atom": "Si141", "bonds_angstrom": {"H214": 1.45, "O212": 1.616, "O151": 1.631, "O178": 1.636}, "bond_angles_degrees": [103.2, 104.0, 105.0, 113.8, 115.0, 115.9]}, {"atom": "Si104", "bonds_angstrom": {"H213": 1.481, "Si96": 2.342, "Si99": 2.365, "Ge89": 2.404}, "bond_angles_degrees": [95.7, 107.2, 107.4, 112.8, 113.4, 119.1]}]}, "near_atoms_in_HSE06_angstrom": {"start": {"H214": [3.08, -0.01, 0.08], "H213": [3.0, 0.67, -0.22], "Si141": [-0.54, 1.37, -0.9], "O151": [-1.74, 0.55, -0.18], "O178": [0.45, 2.03, 0.25], "O196": [0.4, 0.33, 2.13], "Si127": [0.91, 1.82, 1.81], "Si104": [0.49, 0.12, -2.71], "O209": [0.22, -2.98, -0.21], "Si123": [-2.97, -0.48, -0.07], "O212": [-1.31, 2.55, -1.73], "O182": [2.51, -1.92, -1.07], "Si113": [1.81, -2.91, 0.0], "O190": [2.16, -2.41, 1.49], "O198": [2.5, 1.85, 2.17], "O201": [-3.33, -1.13, -1.51], "Si99": [2.24, -1.63, -2.68], "Si103": [-2.68, -2.19, -2.59], "Si96": [-1.23, -0.94, -4.0], "O195": [3.33, 2.67, -1.24], "Ge89": [1.55, 1.84, -4.03], "Si101": [-2.5, 3.23, -2.67], "Si132": [4.11, 1.78, 2.36], "O203": [4.77, 0.3, 2.24], "Si97": [3.52, 2.63, -2.89], "H106": [1.24, 4.85, -2.11], "Si117": [4.47, 3.3, -0.28], "Ge91": [1.47, -3.65, -3.87], "O165": [4.73, 2.61, 1.14], "H107": [5.45, 0.54, -1.48], "Ge88": [0.07, -2.38, -5.42], "Ge83": [2.85, 0.45, -5.56]}, "top, those over 0.1 Å from the start": {"H214": [0.0, 0.0, 0.0], "H213": [0.23, 0.06, -1.03], "Si141": [-0.65, 1.38, -0.65], "O151": [-2.11, 0.82, -0.2], "O178": [0.32, 2.24, 0.38], "O196": [0.44, 0.46, 2.21], "Si127": [0.9, 1.96, 1.89], "Si104": [0.53, 0.08, -2.89], "Si123": [-3.14, -0.42, -0.14], "O212": [-1.15, 2.47, -1.77], "O182": [2.49, -1.78, -1.1], "O198": [2.5, 2.0, 2.14], "Si96": [-1.21, -0.99, -4.08], "O195": [3.39, 2.49, -1.24], "Si101": [-2.4, 3.16, -2.64], "O203": [4.63, 0.31, 2.19]}, "end, those over 0.1 Å from the start": {"H214": [0.26, 1.73, -1.59], "H213": [0.32, -0.28, -1.56], "Si141": [-0.73, 2.0, -0.57], "O151": [-1.69, 0.73, -0.18], "O178": [0.16, 2.55, 0.69], "O196": [0.39, 0.54, 2.22], "Si127": [0.9, 2.05, 2.05], "Si104": [0.65, -0.3, -3.0], "Si123": [-2.87, -0.36, -0.13], "O212": [-1.75, 3.07, -1.24], "O198": [2.52, 1.97, 2.14], "O201": [-3.15, -1.04, -1.58], "Si99": [2.41, -1.87, -2.82], "Si96": [-1.21, -1.14, -4.14], "O195": [3.33, 2.52, -1.19], "Ge89": [1.58, 1.68, -4.0], "Si101": [-2.63, 3.39, -2.61], "Si132": [4.13, 1.88, 2.33], "O203": [4.76, 0.4, 2.06], "Si97": [3.52, 2.49, -2.85], "H106": [1.21, 4.77, -2.04], "Ge91": [1.54, -3.84, -3.94], "O165": [4.73, 2.82, 1.17], "H107": [5.45, 0.4, -1.47], "Ge88": [0.12, -2.56, -5.51], "Ge83": [2.91, 0.35, -5.58]}}, "run_times": ["r²SCAN relaxation in our DFT code (212 atoms): 55 s on 16 vCPUs (AMD EPYC).", "r²SCAN single point with a search for lower states in our DFT code, 5 runs (211 to 213 atoms): 140 to 448 s each on 16 vCPUs (AMD EPYC, Intel Xeon).", "sketches of the reaction's routes from a model of springs: 5 s on 2 vCPUs (Intel Xeon).", "searches for saddles and their ends with a learned potential, and not DFT (213 atoms): 55 s on one shared H100.", "r²SCAN single point in our DFT code, 4 runs (213 atoms): 39 to 77 s each on 16 vCPUs (AMD EPYC, Intel Xeon 6975P-C).", "r²SCAN relaxation of a reaction's end in our DFT code, 9 runs (211 to 213 atoms): 89 to 551 s each on 16 vCPUs (AMD EPYC, Intel Xeon).", "r²SCAN elastic band in our DFT code (213 atoms): 1,142 s on 16 vCPUs (AMD EPYC).", "HSE06 relaxation in our DFT code (212 atoms): 328 s on 16 vCPUs (AMD EPYC).", "HSE06 single point with a search for lower states in our DFT code (212 atoms): 38 s on one H200.", "HSE06 relaxation of a reaction's end in our DFT code, 3 runs (211 to 213 atoms): 303 to 564 s each on 16 vCPUs (AMD EPYC, Intel Xeon 6975P-C).", "HSE06 elastic band in our DFT code (213 atoms): 4,587 s on 32 vCPUs (AMD EPYC).", "HSE06 single point with a search for lower states in our DFT code, 4 runs (211 to 213 atoms): 583 to 888 s each on 32 vCPUs (AMD EPYC).", "HISS single point with a search for lower states in our DFT code, 4 runs (211 to 213 atoms): 855 to 1,852 s each on 32 vCPUs (AMD EPYC, Intel Xeon).", "HISS single point with a search for lower states in our DFT code (212 atoms): 64 s on one H100.", "RPBE single point with a search for lower states in our DFT code, 5 runs (211 to 213 atoms): 89 to 274 s each on 16 vCPUs (AMD EPYC, Intel Xeon).", "r²SCAN+rVV10 single point with a search for lower states in our DFT code, 5 runs (211 to 213 atoms): 110 to 318 s each on 16 vCPUs (AMD EPYC, Intel Xeon).", "r²SCAN displacements of hydrogen in our DFT code, 3 runs (213 atoms): 480 to 752 s each on 16 vCPUs (AMD EPYC 9755, Intel Xeon 6975P-C)."]}